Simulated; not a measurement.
{"formula": "GdSi", "space_group": "Pnma", "property": "relaxed structure and ground state", "method": {"name": "r²SCANh", "program": "dft", "in_general": "The crystal is relaxed with density functional theory in a plane-wave PAW code, using r²SCANh, a hybrid of r²SCAN with a tenth of exact exchange, with spin. DFT starts from a learned potential's guess (PET-MAD or PET-OMat) where that lies near the starting structure, and from the starting structure too where the guess goes far. A few collinear magnetic orders are tried wherever a moment survives, and the relaxation keeps the starting symmetry unless such an order lowers it. All this is at 0 K, for perfectly ordered crystals, without zero-point energy, spin–orbit coupling, a Hubbard U or long-range dispersion forces. Here r²SCAN relaxes each crystal first and searches its magnetic orders. r²SCANh then relaxes it again on a coarser k-mesh, and its energy is corrected to the usual mesh by the change that r²SCAN shows between the two. That leaves an error of about 2 meV per atom in an insulator, and up to 20 in a metal. Where both functionals give a crystal no moments and a gap of over 0.15 eV, and r²SCAN shows that the coarser mesh displaces its structure, that is corrected in the same way."}, "notes": ["r²SCANh began from r²SCAN's result, and ran on a coarser k-mesh. Its energy is corrected to the usual mesh by the change that r²SCAN shows between the two, which in a metal leaves it uncertain by 5 to 20 meV per atom."], "structure": {"cell": {"a": 7.944, "b": 3.883, "c": 5.788}, "sites": [["Gd", "4c", 0.1777, 0.25, 0.1134], ["Si", "4c", 0.036, 0.25, 0.6208]], "relaxed_in": "r²SCANh", "starting_structure": "a measured one from the Crystallography Open Database", "before_relaxation": {"space_group": "Pnma", "cell": {"a": 7.973, "b": 3.858, "c": 5.753}, "sites": [["Gd", "4c", 0.1791, 0.25, 0.1143], ["Si", "4c", 0.0371, 0.25, 0.6269]]}}, "values": {"volume_Å3_per_atom": 22.31, "density_g_per_cm3": 6.9, "formation_energy_eV_per_atom": -0.838, "band_gap_eV": 0.0, "magnetic_order": "antiferromagnetic", "net_spin_moment_μB_per_formula_unit": 0.0, "largest_atomic_spin_moment_μB": 7.24}, "measured": ["Measured at an unlisted temperature: a = 7.973 Å, b = 3.858 Å and c = 5.753 Å (Nagaki and Simon, Acta Crystallographica C, 1990; COD 9007791). The relaxed volume is 0.9% larger. In the measured cell, the relaxed fractional coordinates put every atom within 0.04 Å of its measured place."], "notes_on_the_results": {"notes": ["Relaxed GdSi: space group Pnma, 8 atoms in the primitive cell, 22.31 Å³ per atom, 6.90 g/cm³", "Neighbours: Gd has 7 Si at 2.99 to 3.15 Å and 6 Gd at 3.67 Å. Si has 2 Si at 2.46 Å (104° apart) and 7 Gd at 2.99 to 3.15 Å.", "Formation energy: −0.838 eV per atom, from ferromagnetic hcp Gd (space group P6_3/mmc) and Si (space group Fd-3m).", "Magnetism: antiferromagnetic, with no net moment. Spins are opposed in 1/3 of the Gd–Gd pairs at 3.67 Å and in none at 3.88 Å. The moments within atomic spheres, whose radii are about 0.4 of each atom's shortest bond and so grow with it, are Gd ±7.23; Si ±0.04 and ±0.01 μB. r²SCAN searched the magnetic orders from 13 collinear starts, and its best with opposed spins was then relaxed in r²SCANh, as were parallel spins. In r²SCANh it lies 1.3 meV per Gd below them, give or take 40 on these k-meshes, which is too little to rank them. In r²SCAN itself, the best order with opposed spins lies 2.1 meV per Gd below parallel spins.", "This order strains the crystal by up to 0.7% and shifts atoms by up to 0.03 Å, which is averaged out in the structure above.", "r²SCAN had relaxed the crystal to 22.29 Å³ per atom.", "Band gap (r²SCANh): none, so it is a metal."]}, "run_times": {"this_calculation": ["r²SCAN single point, 10 runs (8 atoms, spin-polarised): from 9 s (180 k-points, light settings) to 34 s (200 k-points, light settings) on 4 vCPUs, summing to 2.5 min.", "r²SCAN single point, 17 runs (spin-polarised): from 7 s (16 atoms, 90 k-points, light settings) to 33 s (16 atoms, 270 k-points) on 16 vCPUs, summing to 4.2 min.", "r²SCAN relaxation, 4 runs (spin-polarised): from 11 s (8 atoms, 210 k-points, 5 steps) to 27 s (16 atoms, 120 k-points, 6 steps) on 16 vCPUs (AMD EPYC), summing to 77 s.", "r²SCANh single point, 2 runs (16 atoms, 63 k-points, spin-polarised): 5.1 to 17 min each on 32 vCPUs.", "r²SCANh single point, 2 runs (8 atoms, 126 k-points, spin-polarised): 2.4 to 3.0 min each on 16 vCPUs (AMD EPYC).", "PBEsol+U single point, 4 runs (spin-polarised): from 6 s (8 atoms, 18 k-points) to 10 s (16 atoms, 12 k-points) on 4 vCPUs (Intel Xeon), summing to 30 s.", "PBEsol+U search for the lowest filling of the orbitals, 2 runs (spin-polarised, light settings): 17 s (8 atoms, 18 k-points) and 62 s (16 atoms, 12 k-points) on 4 vCPUs (Intel Xeon).", "r²SCANh relaxation (8 atoms, 126 k-points, spin-polarised, 4 steps): 7.9 min on 16 vCPUs (AMD EPYC).", "r²SCANh relaxation (16 atoms, 63 k-points, spin-polarised, 5 steps): 41 min on 32 vCPUs (Intel Xeon).", "Together these used 39 vCPU-hours."]}}